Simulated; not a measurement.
{"formula": "C10H20O2Si", "space_group": "P-1", "property": "orbital make-up of the electronic states", "method": {"name": "r²SCAN+rVV10, with Löwdin's projections of the states", "program": "our DFT code", "known_error": "In our tests on 61 crystals, our DFT code and VASP agreed within 0.05 eV on a centre and 1 point on a share nine times in ten, but another choice of orbitals often changes a share by 10 to 60% of itself, and typically moves a centre by 0.1 eV, or by 0.3 for an early metal's d and 0.7 for a metal's p."}, "notes": ["Our DFT code projects the states on free atoms' orbitals, made orthogonal by Löwdin's method, and our own script averages over energy, so counts and shares are approximate.", "A shell's centre is the mean energy of the middle 80% of its filled states, over all its element's atoms, and its marks are the means around their 10% and 90% points. Its count includes its share of the bonds, so a formally empty shell has one too.", "What a shell has below the lowest energy that is counted, as in the 2s bands of N, O and F, is left out, so its count can be short.", "Energies are from the valence-band top, and states are counted down to −12 eV. A shell may have gaps between its marks, so its centre is a mean and needn't be a level. Weight in a distant band can pull a mark far out, and the centre too.", "The shares of the highest filled and the lowest empty state are means over any states that are degenerate with them. Those within 0.3 eV can differ, since a flatter band nearby can outweigh that state.", "The remaining notes are on the crystal's structure and ground state.", "In a crystal of molecules, the gap in r²SCAN+rVV10 was typically 35 to 45% narrower than by G₀W₀ in our tests."], "caution": "Some of these results are doubtful; see the notes after them.", "structure": {"cell": {"a": 5.038, "b": 9.949, "c": 11.018, "alpha": 107.26, "beta": 97.96, "gamma": 97.78}, "sites": [["H", "2i", 0.0598, 0.0232, 0.3517], ["H", "2i", 0.0592, 0.3978, 0.6083], ["H", "2i", 0.1041, 0.8456, 0.4511], ["H", "2i", 0.0964, 0.8974, 0.972], ["H", "2i", 0.1987, 0.4663, 0.9416], ["H", "2i", 0.2095, -0.0172, 0.2138], ["H", "2i", 0.2318, 0.2703, 0.3896], ["H", "2i", 0.1913, 0.7033, 0.7155], ["H", "2i", 0.25, 0.0991, 0.8954], ["H", "2i", 0.2214, 0.5734, 0.4878], ["H", "2i", 0.208, 0.7294, 0.2037], ["H", "2i", 0.3622, 0.2214, 0.2462], ["H", "2i", 0.3173, 0.1986, 0.5691], ["H", "2i", 0.3506, 0.8273, 0.5714], ["H", "2i", 0.3703, -0.0166, 0.7693], ["H", "2i", 0.4401, 0.3883, 0.0681], ["H", "2i", 0.4129, 0.8634, 0.9316], ["H", "2i", 0.4775, 0.5297, 0.3239], ["H", "2i", 0.4634, 0.3123, 0.8044], ["H", "2i", 0.5117, 0.9262, 0.3832], ["Si", "2i", 0.0683, 0.4147, 0.1625], ["C", "2i", 0.0714, 0.047, 0.2617], ["C", "2i", 0.0537, 0.7381, 0.7831], ["C", "2i", 0.1771, 0.2085, 0.2866], ["C", "2i", 0.1642, 0.625, 0.4157], ["C", "2i", 0.2099, 0.9903, 0.8271], ["C", "2i", 0.2085, 0.8738, 0.892], ["C", "2i", 0.2701, 0.789, 0.4675], ["C", "2i", 0.2915, 0.5676, 0.2943], ["C", "2i", 0.3825, 0.7016, 0.2566], ["C", "2i", 0.4848, 0.8175, 0.3881], ["O", "2i", 0.211, 0.54, 0.8985], ["O", "2i", 0.2398, 0.364, 0.0434]], "relaxed_in": "r²SCAN+rVV10", "starting_structure": "a measured one from the Crystallography Open Database"}, "values": {"filled_shells": {"H 1s": {"electrons_per_atom": 0.7, "centre_eV": -4.24, "lower_mark_eV": -8.8, "upper_mark_eV": -1.4}, "Si 3p": {"electrons_per_atom": 1.3, "centre_eV": -4.13, "lower_mark_eV": -8.5, "upper_mark_eV": -0.3}, "C 2p": {"electrons_per_atom": 3.1, "centre_eV": -3.37, "lower_mark_eV": -7.3, "upper_mark_eV": -1.2}, "O 2p": {"electrons_per_atom": 5.1, "centre_eV": -3.59, "lower_mark_eV": -7.5, "upper_mark_eV": -1.5}}, "shares_within_0.3_eV_of_the_valence_band_top_percent": {"C 2p": 63, "O 2p": 13, "Si 3p": 9, "H 1s": 9, "the rest": 5}, "shares_within_0.3_eV_of_the_conduction_band_bottom_percent": {"H 1s": 43, "C 2p": 15, "Si 3p": 3, "O 2p": 1, "the rest": 38}, "shares_of_the_highest_filled_state_percent": {"C 2p": 64, "O 2p": 13, "Si 3p": 9, "H 1s": 9, "the rest": 4}, "shares_of_the_lowest_empty_state_percent": {"H 1s": 44, "C 2p": 14, "Si 3p": 2, "O 2p": 1, "the rest": 40}}, "ground_state": {"method": "r²SCAN+rVV10", "program": "our DFT code", "energy_above_hull_meV_per_atom": 123, "magnetic_order": "none"}, "notes_on_the_results": {"notes": ["The rest of the states lies in shells that aren't named, such as most elements' outer s, or in no orbital, as between the atoms. At the lowest empty state it is so large that the named shells are a poor description.", "The remaining notes are on the crystal's structure and ground state.", "Its volume ends 11% smaller and its cell's c ends 7% shorter than in the measured structure from which it began. The calculation leaves out thermal and zero-point expansion."]}, "run_times": {"this_property": ["Our DFT code, r²SCAN+rVV10 single point with density of states (66 atoms, 45 k-points, 432-point k-mesh for the density of states): 2.3 min on 16 vCPUs (AMD EPYC)."]}}